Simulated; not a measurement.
{"formula": "BaCeAgSe3", "space_group": "Cmcm", "property": "Bader charges", "method": {"name": "r²SCAN+rVV10, with Bader's analysis of the density", "program": "our DFT code", "known_error": "In our tests on over 100 crystals, our DFT code's and VASP's mean charges of an element differed by 0.01 e in the median, and by about 0.3 e at most, in perchlorates, where our DFT code's match a calculation with all the electrons."}, "notes": ["Sites are numbered by element in the order of the structure's list, and are given only where an element's atoms differ by 0.05 e or more.", "A Bader charge is not an oxidation state: in a salt it's usually smaller, and in an alloy it also counts how the atoms share the space.", "Our own script averages the atoms' charges, and gives any maximum of the density on a bond between two like atoms of a non-metal or metalloid to those atoms.", "The remaining notes are on the crystal's structure and ground state.", "r²SCAN leaves the 4f electron of trivalent Ce at the Fermi level, which can make an insulator a metal. A partly filled 4f shell has several states in r²SCAN, and a calculation can end in one that is up to 0.1 eV per atom above the lowest.", "Beside the open 4f shell of trivalent Ce, Eu or Yb, the gap in r²SCAN+rVV10 usually opens at the 4f levels, and was 4 to 8 times too narrow in our tests on five oxides.", "r²SCAN+rVV10 can choose the wrong magnetic order, or give one to a crystal that really has none."], "caution": "The crystal's structure or ground state is in some doubt; see the notes after the results.", "values": {"mean_charges_e": {"Ag": 0.13, "Ba": 1.47, "Ce": 1.79, "Se": -1.13}, "charges_of_unlike_sites_e": {"Se1": -1.08, "Se2": -1.15}, "mean_basin_volumes_Å3": {"Ag": 20.8, "Ba": 27.4, "Ce": 20.8, "Se": 33.3}}, "structure": {"cell": {"a": 4.354, "b": 14.14, "c": 10.981}, "sites": [["Ag", "4c", 0, 0.4711, 0.25], ["Ba", "4c", 0, 0.7498, 0.25], ["Ce", "4a", 0, 0, 0], ["Se", "4c", 0, 0.0806, 0.25], ["Se", "8f", 0, 0.3601, 0.058]], "relaxed_in": "r²SCAN+rVV10", "starting_structure": "a calculated one from the Open Quantum Materials Database"}, "ground_state": {"method": "r²SCAN+rVV10", "program": "our DFT code", "energy_above_hull_meV_per_atom": 0, "magnetic_order": "ferromagnetic", "kind_of_order_is_decided_in_this_method": false}, "notes_on_the_results": {"notes": ["The remaining notes are on the crystal's structure and ground state.", "The magnetic order is undecided, since the lowest states are too close to rank with confidence.", "The gap depends on the order: in r²SCAN+rVV10 and on the same k-points, another state, with opposed spins and no net moment, has a gap that is 0.07 eV wider."]}, "run_times": {"this_property": ["Our DFT code, r²SCAN+rVV10 single point with Bader charges (12 atoms, 144 k-points, spin-polarised): 76 s on 16 vCPUs (Intel Xeon)."]}}